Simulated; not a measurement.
{"formula": "Bi2CuO4", "space_group": "I4/mmm", "property": "refractive index and optical absorption", "method": {"name": "r²SCAN by independent particles, moved to HSE06's gap, without excitons, local fields, phonons or spin–orbit coupling", "program": "dft", "known_error": "We have no test on magnets, and in our tests on 54 other crystals with direct gaps over 1.2 eV, it missed the refractive index measured below the gap by 3% on average."}, "notes": ["The onsets share the error of HSE06's gap. In our tests on nine magnetic oxides of copper, HSE06's gap was always wider than the measured one, by 1.4 eV on average.", "The remaining notes are on the crystal's structure and ground state.", "r²SCAN binds monovalent Cu in oxides too weakly against divalent Cu and the metal, by about 0.1 eV for each Cu atom in our test against measurement. So it makes Cu₂O unstable against CuO and Cu, though the real one is stable.", "r²SCAN can choose the wrong magnetic order, or give one to a crystal that really has none."], "caution": "Some of these results are doubtful; see the notes after them.", "values": {"refractive_index_at_long_wavelengths": 2.64, "electronic_permittivity": 6.95, "refractive_index_at_589_nm": 3.11, "refractive_index_at_589_nm_by_polarisation": {"across c": 3.37, "along c": 2.5}, "birefringence_at_long_wavelengths": 0.374, "birefringence_at_589_nm": 0.874, "abbe_number": null, "onset_of_direct_absorption_at_1_per_μm_eV": 2.12, "onset_above_band_gap_eV": 0.1, "onset_of_direct_absorption_at_10_per_μm_eV": 2.77, "direct_absorption_at_589_nm_per_μm": 0, "efficiency_of_an_ideal_solar_cell_0.5_μm_thick_by_direct_absorption_percent": 18.0}, "structure": {"cell": {"a": 3.925, "c": 12.461}, "sites": [["Bi", "4e", 0, 0, 0.3517], ["Cu", "2a", 0, 0, 0], ["O", "4c", 0, 0.5, 0], ["O", "4d", 0, 0.5, 0.25]], "relaxed_in": "r²SCAN", "starting_structure": "a calculated one from the Alexandria database"}, "ground_state": {"method": "r²SCAN", "program": "dft", "energy_above_hull_meV_per_atom": 115, "magnetic_order": "antiferromagnetic"}, "notes_on_the_results": {"notes": ["Every transition is moved up by 1.59 eV, which makes the least direct gap 2.12 eV, as in HSE06. The band gap in HSE06 is 2.02 eV, and without phonons nothing is absorbed between the two.", "The transition across r²SCAN's least direct gap is weak: its Kane energy 2|p|²/m is 0.10 eV, as a mean over polarisations (0.14 across c and 0.01 along c). That is summed over the 4 transitions within about 0.03 eV of the lowest. No transition at that point up to 3.0 eV higher has a mean Kane energy of 1 eV.", "Some polarisation reaches 1 per μm at 2.12 eV, and at 3.43 eV all of them do, a spread of 1.32 eV. By axis, it is first reached at 2.12 eV across c and 3.43 eV along c.", "Up to 9 eV, the mean ε₂, smoothed by 0.1 eV, has 5 peaks, of which the lowest in energy and the most prominent are 0.78 at 2.2 eV, 10 at 2.9 eV, 9.8 at 5.6 eV and 10 at 7.5 eV.", "The mean index rises by 0.3955 from 656 to 486 nm, for an Abbe number of 5.4, which doesn't count, since the crystal absorbs at or near those wavelengths.", "Sunlight (AM1.5G) offers 14.2 mA/cm² above the band gap of 2.02 eV, of which a film 500 nm thick on a mirror, with no reflection at its front, absorbs 11.5 by direct transitions. With only the radiative loss of a perfect absorber with that gap, a film's efficiency would be 18.0%. That is as uncertain as the absorption near the edge.", "The shift exceeds the gap that it corrects, so the strength of the absorption near the edge is uncertain. Where that absorption is strong, the index is uncertain too, even at long wavelengths. In a magnet one shift for all transitions is crude, and those within an ion's own shell, which colour many such crystals, are missing. If p, d or f levels of Bi form a band edge, spin–orbit coupling mixes them, which can brighten a weak or forbidden transition, though not one that parity forbids, and can shrink the spread between polarisations.", "The remaining notes are on the crystal's structure and ground state.", "The crystal lies 115 meV per atom above another structure of this formula, a measured one (COD 1006031) in space group P4/ncc.", "Without a U, the gap in r²SCAN of a compound with moments on an open d shell can be several times too narrow."]}, "run_times": {"this_property": ["HSE06 single point with band energies (14 atoms, 36 k-points, bands at 7 k-points, spin-polarised): 33 s on 16 vCPUs (AMD EPYC).", "r²SCAN single point with independent-particle optics (14 atoms, 200 k-points, 100-point k-mesh for the optics, 115 bands, k·p interpolation between the k-points, spin-polarised): 32 s on 16 vCPUs (AMD EPYC).", "r²SCAN single point with independent-particle optics (14 atoms, 200 k-points, 1 k-point for the optics, 19 empty bands, spin-polarised): 33 s on 16 vCPUs (AMD EPYC).", "Together these used 26 vCPU-minutes."]}}